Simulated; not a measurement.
{"formula": "CsLiHgTe2", "space_group": "I-4m2", "property": "point defect", "of": {"defect": "interstitial Te"}, "method": {"name": "HSE06 supercell at one k-point, with the atoms held where r²SCAN+rVV10 left them after a search in PBEsol, and corrected for its size", "program": "VASP 6.6.1, with our DFT code for the band gap and the permittivities, and pydefect 0.10.1 for the correction"}, "notes": ["Charges from +4 to −2 were calculated, in a supercell of 50 atoms whose images lie 10.7 Å apart. There, at one mean-value k-point, away from Γ, VASP relaxed 25 defect structures with PBEsol, and then, with r²SCAN+rVV10, the best at each charge that the defect held. A relaxation stops, often at its first step in the second functional, once it is predicted to gain under 4 meV more in the first or 8 meV in the second, and that gain is counted. One that runs out of steps may have up to 50 meV left. The size correction (after Kumagai and Oba) uses a static permittivity of 10.1 to 13.8 by axis.", "Each charge's spin was chosen at a k-point that splits degenerate levels, and in PBEsol unless another came close there, so a higher one may be the true one. Only its likeliest places were calculated, so a lower one may have been missed. Only the nearest neighbours are listed, so longer bonds may be left out.", "The remaining notes are on the crystal's structure and ground state.", "Without spin–orbit coupling, a narrow gap in r²SCAN+rVV10 of a compound of Sb, Te, Hg or Tl can be too wide as well as too narrow.", "With spin–orbit coupling a gap in r²SCAN+rVV10 is usually too narrow, so it needn't be nearer the real one than the gap without."], "caution": "Some of these results are doubtful; see the notes after them.", "values": {"host_band_gap_eV": 1.5, "stable_charges": [2, 1, 0], "transition_levels": [{"charges": "+2/+1", "above_valence_band_eV": 0.25, "below_conduction_band_eV": 1.25}, {"charges": "+1/0", "above_valence_band_eV": 0.27, "below_conduction_band_eV": 1.23}]}, "structure": {"cell": {"a": 4.621, "c": 15.528}, "sites": [["Cs", "2a", 0, 0, 0], ["Li", "2c", 0, 0.5, 0.25], ["Hg", "2d", 0, 0.5, 0.75], ["Te", "4e", 0, 0, 0.3593]], "relaxed_in": "r²SCAN+rVV10", "starting_structure": "a guess, made by putting other elements into another crystal's structure, and relaxing or resizing it with learned potentials"}, "ground_state": {"method": "r²SCAN+rVV10", "program": "our DFT code", "energy_above_hull_meV_per_atom": 0, "magnetic_order": "none"}, "notes_on_the_results": {"notes": ["VASP then ran HSE06 on five of the defect's structures and on the perfect cell, with the atoms held. Those are the states that were stable in r²SCAN or might become so, and the hybrid hasn't tested any other charge. The valence-band top is the perfect cell's highest level, moved by r²SCAN's step from its k-point to the true top, and the gap of 1.5 eV is HSE06's by our DFT code. These values leave out spin–orbit coupling, which narrows the ground state's gap by 0.22 eV.", "As the Fermi level rises through the gap, the defect's charge goes from +2 to +1, then 0. (+2/+1) lies 0.25 eV above the valence-band top and 1.25 eV below the conduction-band bottom. (+1/0) lies 0.27 eV above the valence-band top and 1.23 eV below the conduction-band bottom. No negative state was found to be stable in the gap.", "Counting from the valence-band top, the study from r²SCAN+rVV10's energies, in the same gap, has (+2/+1) at 0.13 eV; (+1/0) at 0.35 eV.", "At a charge of 0, it has 2 Te at 2.84 to 2.97 Å, and one Te atom has moved 0.9 Å away from it. At a charge of +1, with one unpaired electron and 79% of the atoms' spin on three Te, it has 2 Te at 2.81 to 2.92 Å and 1 Cs at 3.40 Å, and one Te atom has moved 0.8 Å away from it. At a charge of +2, it has 2 Te at 2.73 to 2.82 Å, and 2 Cs atoms have moved 0.9 Å away from it.", "That near the valence-band top, and at so high a charge, (+2/+1) may not lie in the gap at all, given the error of the correction for the cell's size.", "The charge +1 is stable by only 0.01 eV, which is within this method's error, so it may not be stable at all.", "The remaining notes are on the crystal's structure and ground state.", "Learned potentials relaxed some other structures of this formula and put them higher, and DFT didn't calculate them, so one may still be lower."], "on_the_method": {"known_error": "This sort of defect wasn't checked systematically, but donors' levels deeper than 0.1 eV were 0.3 eV from measured ones on average, and anion vacancies' 0.5 eV."}}, "run_times": {"this_property": ["Our DFT code, r²SCAN single point, 2 runs (5 atoms): 5 s (75 k-points) and 7 s (243 k-points) on 4 vCPUs (Intel Xeon).", "Our DFT code, r²SCAN single point with band energies, 3 runs (5 atoms): from 9 s (75 k-points, bands at 3 k-points) to 16 s (75 k-points, bands at 54 k-points) on 4 vCPUs (Intel Xeon), summing to 36 s.", "Our DFT code, HSE06 single point (5 atoms, 147 k-points): 51 s on 16 vCPUs (Intel Xeon).", "Our DFT code, r²SCAN DFPT Γ-point phonons, permittivity and Born charges with their ground state (5 atoms, 147 k-points, 588-point k-mesh for the density and further k-points of its own for the field's response): 61 s on 16 vCPUs (Intel Xeon).", "pydefect, finite-size charge corrections, 30 runs: 1 to 3 s each on 4 vCPUs (AMD EPYC), summing to 75 s.", "Its runs, timed or not, include those on the perfect crystal, and the semilocal search for the defect's structures."]}}